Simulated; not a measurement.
{"formula": "MoTe2", "space_group": "Cmce", "property": "orbital make-up of the electronic states", "method": {"name": "r²SCAN+rVV10, with Löwdin's projections of the states", "program": "our DFT code", "known_error": "In our tests on 61 crystals, our DFT code and VASP agreed within 0.05 eV on a centre and 1 point on a share nine times in ten, but another choice of orbitals often changes a share by 10 to 60% of itself, and typically moves a centre by 0.1 eV, or by 0.3 for an early metal's d and 0.7 for a metal's p."}, "notes": ["Our DFT code projects the states on free atoms' orbitals, made orthogonal by Löwdin's method, and our own script averages over energy, so counts and shares are approximate.", "A shell's centre is the mean energy of the middle 80% of its filled states, over all its element's atoms, and its marks are the means around their 10% and 90% points. Its count includes its share of the bonds, so a formally empty shell has one too.", "Energies are from the valence-band top, and states are counted down to −17 eV. A shell may have gaps between its marks, so its centre is a mean and needn't be a level. Weight in a distant band can pull a mark far out, and the centre too.", "The shares of the highest filled and the lowest empty state are means over any states that are degenerate with them. Those within 0.3 eV can differ, since a flatter band nearby can outweigh that state.", "The rest of the states lies in shells that aren't named, such as most elements' outer s, or in no orbital, as between the atoms. Most metals' empty p shells aren't projected on, so their neighbours' counts and shares take in part of that weight.", "These states are calculated without spin–orbit coupling, which would split Te 5p.", "The remaining notes are on the crystal's structure and ground state.", "Without spin–orbit coupling, a narrow gap in r²SCAN+rVV10 of a compound of Sb, Te, Hg or Tl can be too wide as well as too narrow."], "structure": {"cell": {"a": 3.551, "b": 6.132, "c": 28.989}, "sites": [["Mo", "8f", 0, 0.001, 0.125], ["Te", "8f", 0, 0.1674, 0.3132], ["Te", "8f", 0, 0.1673, 0.4368]], "relaxed_in": "r²SCAN+rVV10", "starting_structure": "a calculated one from the Open Quantum Materials Database"}, "values": {"filled_shells": {"Mo 4d": {"electrons_per_atom": 5.4, "centre_eV": -2.25, "lower_mark_eV": -6.0, "upper_mark_eV": -0.5}, "Te 5s": {"electrons_per_atom": 1.8, "centre_eV": -11.28, "lower_mark_eV": -12.4, "upper_mark_eV": -7.0}, "Te 5p": {"electrons_per_atom": 4.1, "centre_eV": -3.01, "lower_mark_eV": -5.1, "upper_mark_eV": -0.9}}, "shares_within_0.3_eV_of_the_valence_band_top_percent": {"Mo 4d": 65, "Te 5p": 30, "Te 5s": 2, "the rest": 3}, "shares_within_0.3_eV_of_the_conduction_band_bottom_percent": {"Mo 4d": 70, "Te 5p": 23, "Te 5s": 2, "the rest": 5}, "shares_of_the_highest_filled_state_percent": {"Mo 4d": 69, "Te 5p": 24, "Te 5s": 5, "the rest": 2}, "shares_of_the_lowest_empty_state_percent": {"Mo 4d": 60, "Te 5p": 31, "Te 5s": 3, "the rest": 5}}, "ground_state": {"method": "r²SCAN+rVV10", "program": "our DFT code", "energy_above_hull_meV_per_atom": 12, "magnetic_order": "none"}, "notes_on_the_results": {"notes": ["The remaining notes are on the crystal's structure and ground state.", "The crystal's relaxation began in space group C222_1 with 12 atoms in the primitive cell, and ended within 0.03 Å of the higher symmetry of space group Cmce.", "The crystal lies 12 meV per atom above another structure of this formula, a measured one (COD 9009147) in space group P6_3/mmc."]}, "run_times": {"this_property": ["Our DFT code, r²SCAN+rVV10 single point with density of states (12 atoms, 192 k-points, 972-point k-mesh for the density of states): 86 s on 16 vCPUs (AMD EPYC)."]}}